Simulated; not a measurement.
{"formula": "SiS2", "space_group": "Ibam", "property": "dielectric response", "method": {"name": "r²SCAN perturbation theory for the field, and r²SCAN+rVV10 finite displacements for the vibrations, at 0 K", "program": "dft", "known_error": "In our tests against measurements, in r²SCAN, electronic permittivities of main-group and closed-shell compounds were typically 4% too high (65 crystals), and static ones under 20 were 4% off (85, mostly measured at room temperature)."}, "notes": ["The indices and the reflectance, at normal incidence, hold well below the gap and above the vibrations, and the polarisability is by Clausius and Mossotti's relation. A single permittivity is a mean over directions, and the single index and the reflectance follow from the mean electronic permittivity. The principal indices are listed lowest first, and the birefringence is their spread.", "Tensors have x along a and y in the plane of a and b, and a Born tensor is that of the atom at its site's listed position, with a row for each direction of the field.", "The listed frequencies are harmonic, at Γ and transverse, with each degenerate set given once. Stability away from Γ wasn't calculated.", "The remaining notes are on the crystal's structure and ground state.", "The crystal lies 7 meV per atom above another structure of this formula, one from the Materials Project in space group P2_1/c, whose strongest bonds, judged by their lengths, form layers.", "A real form can lie above another if it is made at high pressure or temperature. DFT can also misrank two forms, as r²SCAN puts rutile above anatase, and hcp Co above bcc.", "The gap in r²SCAN+rVV10 is typically 20 to 30% too narrow, by our tests."], "caution": "The crystal's structure or ground state is in some doubt; see the notes after the results.", "values": {"static_permittivity": 5.08, "electronic_permittivity": 3.93, "ionic_permittivity": 1.14, "refractive_index": 1.98, "principal_refractive_indices": [1.843, 1.886, 2.202], "birefringence": 0.359, "reflectance_below_the_gap": 0.109, "electronic_polarisability_Å3_per_formula_unit": 8.61, "static_permittivity_tensor": [[3.67, 0, 0], [0, 3.85, 0], [0, 0, 7.71]], "electronic_permittivity_tensor": [[3.4, 0, 0], [0, 3.56, 0], [0, 0, 4.85]], "born_charges_e": [{"site": "Si", "mean": 2.42, "tensor": [[1.47, 0, 0], [0, 1.53, 0], [0, 0, 4.25]]}, {"site": "S", "mean": -1.21, "tensor": [[-0.73, -0.33, 0], [-0.41, -0.76, 0], [0, 0, -2.13]]}], "infrared_active_frequencies_cm-1": [187, 195, 467, 579, 586], "permittivity_that_each_adds": [0.02, 0.01, 0.95, 0.09, 0.07], "other_optical_frequencies_cm-1": [80, 144, 176, 185, 348, 367, 430, 433, 436, 623], "highest_polar_longitudinal_frequency_cm-1": 605}, "measured": ["Measured: highest zone-centre phonon 630 cm⁻¹ (bulk chain structure of edge-sharing tetrahedra, Raman)."], "structure": {"cell": {"a": 5.537, "b": 9.542, "c": 5.524}, "sites": [["Si", "4a", 0, 0, 0.25], ["S", "8j", 0.211, 0.1185, 0]], "relaxed_in": "r²SCAN+rVV10", "starting_structure": "a calculated one from the Alexandria database"}, "ground_state": {"method": "r²SCAN+rVV10", "program": "dft", "energy_above_hull_meV_per_atom": 7, "magnetic_order": "none"}, "notes_on_the_results": {"notes": ["Of the 1.14 that the ions add to the mean permittivity, 0.95 comes from the vibration at 467 cm⁻¹ (kinetic energy 70% Si and 30% S). The polar vibrations' mean frequency, weighted by what each adds and taken over inverse squares, is 480 cm⁻¹. That leaves out those under 467 cm⁻¹, which together add only 0.03.", "The lowest optical vibration's kinetic energy is 100% S, and the highest one's 73% Si and 27% S.", "The structure's symmetry forbids piezoelectricity.", "The remaining notes are on the crystal's structure and ground state.", "The crystal's relaxation moved far from the starting structure."]}, "run_times": {"this_property": ["r²SCAN+rVV10 finite-difference Γ-point phonons with their ground state (6 atoms, 72 k-points): 43 s on 16 vCPUs (AMD EPYC).", "r²SCAN DFPT permittivity and Born charges with their ground state (6 atoms, 72 k-points, 288-point k-mesh for the field's response in a reduced basis): 59 s on 4 vCPUs (AMD EPYC).", "Together these used 15 vCPU-minutes."]}}